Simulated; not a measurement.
{"formula": "Ba2CaMoO6", "space_group": "Fm-3m", "property": "Seebeck coefficient against doping and temperature", "of": {"carriers": "electrons"}, "method": {"name": "Boltzmann equation at a constant relaxation time, on HSE06's bands with spin–orbit coupling, as our own script fitted them to its levels and r²SCAN's", "program": "The DFT code and BoltzTraP2 26.3.1"}, "notes": ["BoltzTraP2 interpolated the bands from 59 k-points that symmetry leaves distinct, and misses further points near the edges by about 1 meV.", "Each mass is that of one parabolic band with as many electrons and the same conductivity or Seebeck coefficient.", "While one sign of carrier conducts, the coefficient depends on how the relaxation time changes with energy, and not on its length. The second set of values has scattering in proportion to the density of states, which in doped crystals missed measurements by more, nearly always falling short, and sometimes had the wrong sign.", "The highest power factor is sought among the dopings of 10¹⁷ to 10²¹ per cm³ that give the coefficient the carriers' own sign, and leave the Fermi level within 0.5 eV of the gap.", "Doping only moves the Fermi level in the static crystal's bands, which is crude at 10²¹ per cm³. Phonon drag and polarons are left out, and whether the crystal can be so doped or so heated isn't calculated.", "The remaining notes are on the crystal's structure and ground state.", "The gap in r²SCAN is typically 20 to 30% too narrow, by our tests."], "caution": "Some of these results are doubtful; see the notes after them.", "values": {"net_doping_per_cm3": [1e+18, 1e+19, 1e+20, 1e+21], "seebeck_coefficient_microvolt_per_K": {"300 K": [-594, -397, -207, -67], "600 K": [-687, -489, -294, -122], "900 K": [-738, -540, -343, -158]}, "seebeck_coefficient_with_scattering_by_density_of_states_microvolt_per_K": {"300 K": [-542, -346, -161, -37], "600 K": [-631, -433, -239, -74], "900 K": [-681, -483, -286, -104]}, "conductivity_over_relaxation_time_1e18_per_ohm_m_s": {"300 K": [0.031, 0.31, 3.1, 28], "600 K": [0.029, 0.29, 2.9, 26], "900 K": [0.026, 0.26, 2.6, 24]}, "fermi_level_above_the_conduction_band_bottom_eV": {"300 K": [-0.11, -0.05, 0.02, 0.15], "600 K": [-0.29, -0.17, -0.04, 0.13], "900 K": [-0.48, -0.3, -0.12, 0.1]}, "conductivity_mass_in_electron_masses": {"300 K": [0.91, 0.91, 0.92, 1.0], "600 K": [0.97, 0.98, 0.98, 1.1], "900 K": [1.1, 1.1, 1.1, 1.2]}, "seebeck_mass_in_electron_masses": {"300 K": [2.2, 2.2, 2.2, 2.3], "600 K": [2.2, 2.2, 2.2, 2.3], "900 K": [2.2, 2.2, 2.2, 2.2]}, "highest_power_factor_over_relaxation_time_1e10_W_per_m_K2_s": {"300 K": 15, "600 K": 40, "900 K": 60}, "doping_at_that_power_factor_per_cm3": {"300 K": 3e+20, "600 K": 7e+20, "900 K": 9e+20}, "seebeck_coefficient_at_that_power_factor_microvolt_per_K": {"300 K": -137, "600 K": -141, "900 K": -164}, "gap_of_these_bands_eV": 3.45}, "structure": {"cell": {"a": 8.391}, "sites": [["Ba", "8c", 0.25, 0.25, 0.25], ["Ca", "4a", 0, 0, 0], ["Mo", "4b", 0.5, 0.5, 0.5], ["O", "24e", 0.2712, 0, 0]], "relaxed_in": "r²SCAN", "starting_structure": "a measured one from the Crystallography Open Database"}, "ground_state": {"method": "r²SCAN", "program": "dft", "energy_above_hull_meV_per_atom": 0, "magnetic_order": "none"}, "notes_on_the_results": {"notes": ["The bands are r²SCAN's, corrected by a fit to HSE06's own levels at 52 k-points. Near the edges the fit misses a point that is left out of it by about 1 meV, on average.", "The bands have a gap of 3.45 eV, against a gap of 2.50 eV in r²SCAN with spin–orbit coupling.", "Within 0.3 eV of their bottom, the conduction bands have minima at X (3 valleys). Valleys with a barrier of under 15 meV between them count as one."], "on_the_method": {"known_error": "In our only tests with gaps over 1 eV in r²SCAN, on three oxides and TiCoSb, whose gaps reach 2.2 eV, it fell short of all 14 measured coefficients, typically by a third."}}, "run_times": {"this_property": ["r²SCAN+SOC single point with band energies, 2 runs (10 atoms, 4×4×4 k-mesh): 10 s (bands at 20 k-points) and 15 s (bands at 71 k-points) on 16 vCPUs (AMD EPYC).", "r²SCAN+SOC single point with band energies (10 atoms, 4×4×4 k-mesh, bands at 4 k-points): 11 s on 4 vCPUs (AMD EPYC).", "Gaussian-process model of a hybrid's correction to the bands, 3 runs: 1 to 2 s each on 4 vCPUs (Intel Xeon), summing to 4 s.", "HSE06+SOC single point with band energies, 2 runs (10 atoms, 3×3×3 k-mesh, light settings): 80 s (bands at 20 k-points) and 1.7 min (bands at 28 k-points) on 16 vCPUs (AMD EPYC).", "BoltzTraP2, band interpolation and Boltzmann transport (10 atoms, 12 bands, 59 irreducible k-points): 8 s on 4 vCPUs (Intel Xeon).", "BoltzTraP2, band interpolation and search for valleys (10 atoms, 12 bands, 59 irreducible k-points): 3 s on 4 vCPUs (Intel Xeon).", "Together these used 57 vCPU-minutes."]}}